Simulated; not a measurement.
{"formula": "Cs3Ce2TbS6", "space_group": "C2/m", "property": "band gap", "method": {"name": "HSE06, without phonons or spin–orbit coupling", "program": "our DFT code", "known_error": "We have no test on such magnets, and in our tests on 44 magnetic insulators of 3d metals HSE06 missed the measured gap by 0.7 eV on average."}, "notes": ["Real 4f levels can lie within the gap, and absorb light below it.", "Coordinates of k are in the reciprocal axes of the conventional cell.", "The remaining notes are on the crystal's structure and ground state.", "Tb is calculated as trivalent, with its 4f electrons held in the core, so their moment and levels are left out. Its PAW file is pslibrary's, regenerated with an added f projector that was set by agreement with VASP.", "r²SCAN leaves the 4f electron of trivalent Ce at the Fermi level, which can make an insulator a metal. A partly filled 4f shell has several states in r²SCAN, and a calculation can end in one that is up to 0.1 eV per atom above the lowest.", "r²SCAN+rVV10 can choose the wrong magnetic order, or give one to a crystal that really has none."], "caution": "The crystal's structure or ground state is in some doubt; see the notes after the results.", "structure": {"cell": {"a": 7.269, "b": 12.59, "c": 8.38, "beta": 106.8}, "sites": [["Cs", "2a", 0, 0, 0], ["Cs", "4g", 0, 0.3323, 0], ["Ce", "4h", 0, 0.1666, 0.5], ["Tb", "2d", 0, 0.5, 0.5], ["S", "4i", 0.238, 0, 0.6866], ["S", "8j", 0.2241, 0.3379, 0.686]], "relaxed_in": "r²SCAN+rVV10", "starting_structure": "a calculated one from the Alexandria database"}, "values": {"band_gap_eV": 2.86, "gap_type": "direct", "valence_top_at": "zone-boundary point k = (0, 1, 0)", "conduction_bottom_at": "zone-boundary point k = (0, 1, 0)", "least_direct_gap_eV": 2.86}, "ground_state": {"method": "r²SCAN+rVV10", "program": "our DFT code", "energy_above_hull_meV_per_atom": 5, "band_gap_eV": 0.68, "magnetic_order_without_the_4f_moments_of_Tb": "antiferromagnetic", "kind_of_order_is_decided_in_this_method": false}, "notes_on_the_results": {"notes": ["The remaining notes are on the crystal's structure and ground state.", "The magnetic order is undecided, since the lowest states are too close to rank with confidence.", "The gap depends on the order: in r²SCAN+rVV10 and on the same k-points, another state, with a net moment of 2.0 μB per formula unit, has a gap that is 0.09 eV narrower."]}, "run_times": {"this_property": ["Our DFT code, HSE06 single point with band energies (12 atoms, 3×3×3 k-mesh, bands at 5 k-points, spin-polarised): 4.8 min on 16 vCPUs (AMD EPYC)."]}}